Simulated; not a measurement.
{"formula": "K3CeF8", "space_group": "Pm-3m", "property": "orbital make-up of the electronic states", "method": {"name": "r²SCAN, with Löwdin's projections of the states", "program": "our DFT code", "known_error": "In our tests on 61 crystals, our DFT code and VASP agreed within 0.05 eV on a centre and 1 point on a share nine times in ten, but another choice of orbitals often changes a share by 10 to 60% of itself, and typically moves a centre by 0.1 eV, or by 0.3 for an early metal's d and 0.7 for a metal's p."}, "notes": ["Our DFT code projects the states on free atoms' orbitals, made orthogonal by Löwdin's method, and our own script averages over energy, so counts and shares are approximate.", "A shell's centre is the mean energy of the middle 80% of its filled states, over all its element's atoms, and its marks are the means around their 10% and 90% points. Its count includes its share of the bonds, so a formally empty shell has one too.", "What a shell has below the lowest energy that is counted, as in the 2s bands of N, O and F, is left out, so its count can be short.", "Energies are from the Fermi level, and states are counted down to −12 eV, or −17 for K 3p. A shell may have gaps between its marks, so its centre is a mean and needn't be a level. Weight in a distant band can pull a mark far out, and the centre too.", "Densities of states are of both spins, and are converged to about 5%, except beside narrow peaks and in dips. Those at the Fermi level are averaged over about 0.1 eV, so beside a steep edge they take in its tail.", "The empty d shell of K isn't projected on, though those of Ca, Sr and Ba are. So the other atoms' figures take in part of that weight, and can read up to about a fifth higher than they would beside one of those three.", "The rest of the states lies in shells that aren't named, such as most elements' outer s, or in no orbital, as between the atoms. Most metals' empty p shells aren't projected on, so their neighbours' counts and shares take in part of that weight.", "The d shell of Ce is wide enough to take in part of the neighbours' states, so its weight in the filled states and at the Fermi level can be too high.", "These states are calculated without spin–orbit coupling, which would split Ce 4f.", "The remaining notes are on the crystal's structure and ground state.", "r²SCAN leaves the 4f electron of trivalent Ce at the Fermi level, which can make an insulator a metal. A partly filled 4f shell has several states in r²SCAN, and a calculation can end in one that is up to 0.1 eV per atom above the lowest.", "Without a U, r²SCAN can turn an insulating oxide or halide with moments into a metal.", "r²SCAN can give a metal moments that are too large, or that the real one lacks, and can choose the wrong order."], "values": {"filled_shells": {"K 3p": {"electrons_per_atom": 6.0, "centre_eV": -8.97, "lower_mark_eV": -9.0, "upper_mark_eV": -8.9}, "Ce 5d": {"electrons_per_atom": 1.1, "centre_eV": -2.12, "lower_mark_eV": -2.3, "upper_mark_eV": -1.9}, "Ce 4f": {"electrons_per_atom": 0.8, "centre_eV": -1.07, "lower_mark_eV": -1.6, "upper_mark_eV": -0.5}, "F 2p": {"electrons_per_atom": 5.5, "centre_eV": -1.11, "lower_mark_eV": -2.1, "upper_mark_eV": -0.3}}, "states_at_the_fermi_level_per_eV_per_atom": 0.81, "mean_states_per_eV_per_atom_in_ranges_from_the_fermi_level": {"−1.5 to 0 eV": 1.76, "−0.3 to 0 eV": 1.06, "0 to 0.3 eV": 0.28, "0 to 1.5 eV": 0.055}, "shares_at_the_fermi_level_percent": {"F 2p": 99, "the rest": 1}, "states_at_the_fermi_level_per_eV_per_atom_of_its_element": {"Ce 5d": 0.002, "Ce 4f": 0.003, "F 2p": 1.2}}, "structure": {"cell": {"a": 5.944}, "sites": [["K", "3c", 0, 0.5, 0.5], ["Ce", "1a", 0, 0, 0], ["F", "8g", 0.2205, 0.2205, 0.2205]], "relaxed_in": "r²SCAN", "starting_structure": "a calculated one from the Alexandria database"}, "ground_state": {"method": "r²SCAN", "program": "our DFT code", "energy_above_hull_meV_per_atom": 58, "magnetic_order": "ferromagnetic", "kind_of_order_is_decided_in_this_method": false}, "notes_on_the_results": {"notes": ["Within 1.5 eV of the Fermi level the density of states, per eV and atom and averaged over about 0.1 eV, is highest (3.21) at −0.55 eV. It stays above half of that from −0.93 to −0.38 eV. Within 1.5 eV of the Fermi level it is lowest (0.000) at the upper end of that range.", "The remaining notes are on the crystal's structure and ground state.", "The ground state's Fermi level lies about 0.1 eV below a gap of about 3.0 eV, with 1 hole between them for every 12 atoms."]}, "run_times": {"this_property": ["Our DFT code, r²SCAN single point with density of states (12 atoms, 6×6×6 k-mesh, 11×11×11 k-mesh for the density of states, spin-polarised): 41 s on 16 vCPUs (Intel Xeon)."]}}